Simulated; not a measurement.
{"formula": "TaCoIr2", "space_group": "P4/mmm", "property": "Mössbauer parameters", "of": {"nucleus": "193Ir"}, "method": {"name": "r²SCAN", "program": "dft", "known_error": "These runs use the DFT code's usual PAW data, as the ground state did."}, "notes": ["The hyperfine field rests on the calculated magnetic order, leaves out its orbital and dipolar parts, which can be as large, and isn't given as a value. It has hardly been tested at this nucleus, and may be several times off.", "Spin–orbit coupling is left out, which can move the gradients at and beside Ta and Ir. In our tests it moved some heavy elements' by next to nothing, and Bi's in Bi₂Se₃ by over half.", "The gradients are those of the magnetic state, whose order, uneven filling of the orbitals or slight distortion can give a site a gradient or an asymmetry that the structure's symmetry forbids.", "The remaining notes are on the crystal's structure and ground state.", "r²SCAN puts the magnetic metals Cr, Fe and Co too low in energy beside many of their compounds, so one that has been made can seem unstable, most of all where that element is among its competing phases."], "caution": "The crystal's structure or ground state is in some doubt; see the notes after the results.", "values": {"sites": {"Ir": {"isomer_shift_mm_per_s": 0.91, "quadrupole_splitting_mm_per_s": 2.14, "Vzz_1e21_V_per_m2": 13.8, "asymmetry": 0.16, "Vzz_axis": "along c", "contact_hyperfine_field_T": null}}}, "structure": {"cell": {"a": 3.882, "c": 3.739}, "sites": [["Ta", "1a", 0, 0, 0], ["Co", "1c", 0.5, 0.5, 0], ["Ir", "2e", 0, 0.5, 0.5]], "relaxed_in": "r²SCAN", "starting_structure": "a calculated one from the Alexandria database"}, "ground_state": {"method": "r²SCAN", "program": "dft", "energy_above_hull_meV_per_atom": 5, "magnetic_order": "antiferromagnetic"}, "notes_on_the_results": {"notes": ["The parameters are for atoms at rest. Velocities are for the γ ray of 73 keV. The splitting has the sign of eQVzz, for the ground level's tabulated quadrupole moment Q of +751 mb (Stone, IAEA, INDC(NDS)-0833, 2021).", "At Ir the calculation gives a contact hyperfine field of zero.", "By Löwdin's projections in the DFT code, Ir's d orbitals hold 7.96 electrons, and dxy + dx²−y² − (dxz + dyz)/2 − dz² is −0.02, with z along the axis of Vzz. These counts move charge from anions to cations, so they compare only between sites with like neighbours, and to about 0.03 electron. A positive imbalance makes Vzz more positive, but uneven p orbitals, which aren't counted, often outweigh it.", "The isomer shift is against Ir metal, from the density at the nucleus by a straight line that is fitted to the measured shifts of 7 sites. So few sites make the known error itself unsure, and five of them are complex ions, which we calculated in salts of our own choice.", "The remaining notes are on the crystal's structure and ground state.", "Only some starts reach its moments, and DFT often gives such a metal moments that the real one lacks, so this one's may not be real."]}, "run_times": {"this_property": ["r²SCAN single point with electric field gradients (8 atoms, 3,564 k-points, spin-polarised): 58 s on 16 vCPUs (Intel Xeon).", "r²SCAN single point with electric field gradients on a coarser k-mesh as a check (8 atoms, 1,536 k-points, spin-polarised): 3.5 min on 4 vCPUs (Intel Xeon).", "r²SCAN single point (8 atoms, 784 k-points, spin-polarised): 1.8 min on 4 vCPUs (AMD EPYC).", "Together these used 36 vCPU-minutes."]}}